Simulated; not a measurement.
{"subject": "A step of wet etching: the Si–O bond of Si(OSiH₃)₂(OH)–OSiH₃, attacked in water by HCl, with 3 further water molecules", "context": "The cluster is a free molecule that stands for one site of SiO₂, with no lattice to hold it. The etchant is met in hydrochloric acid and the SC-2 clean. Clusters and etchants are crossed systematically, so this needn't be a workable etch, and one step's rate isn't a film's etch rate.", "cluster_smiles": "O[Si:1](O[SiH3])(O[SiH3])[O:2][SiH3]", "etchant_smiles": "[ClH:3]", "numbered_atoms": "1 is the centre, 2 leaves it, and 3 or an atom like it attacks. Protons on N, O, S and halogens are free to move, so the names are of the starting forms.", "total_charge": 0, "method": {"search": "A learned potential (OrbMol-v2), with a correction for the solvent that we fitted to DFT, searched at random for the complexes, intermediates and saddles, with protons passing directly or by way of the other molecules. It kept only paths on which the named etchant breaks the named bond, though a water may bind the centre too, and which leave the cluster's other bonds whole. So an attack by another of the molecules, on another bond or on a capping group may be faster. Most of that search ran on a quicker network that we taught to copy the potential, which then refined the lowest. All structures are closed shells, so no path by way of radicals, or of the solid's own electrons and holes, was searched.", "structures_and_vibrations": "B3LYP-D4 in PySCF, in a C-PCM continuum of water with SMD's radii (but at least 2 Å for metals), then converged the lowest candidates, followed each saddle downhill to both its ends by relaxations in short steps, and gave the vibrations, by differences of its forces. Its basis is def2-SVP on H to F, and def2-TZVP on heavier atoms without the main groups' f functions, with diffuse functions on N, chalcogens and halogens. Every structure, vibration and energy here is from DFT or beyond. ", "energies": "Final energies are single points by PySCF, in the def2-TZVPD basis with density fitting, in SMD's continuum of water at 25 °C, with SMD18's radii for Br and I and at least 2 Å for each metal. Elements past Kr have def2's scalar-relativistic core potentials, and there is no other relativity, no spin–orbit coupling and no counterpoise correction. The second continuum is C-PCM, with 1.2 times the van der Waals radii (1.32 Å for H, and at least 2.4 Å for metals) and no surface tensions. The values in a vacuum are on the same structures. There most ions with two or more negative charges don't bind their last electrons, which only the basis holds in. CCSD(T) is a composite estimate of its basis limit in a vacuum, with ωB97M-V's solvation energy added: Hartree–Fock in quadruple zeta, MP2's correlation extrapolated from triple and quadruple zeta (both by PySCF), and Psi4's DLPNO-CCSD(T) less its local MP2 in triple zeta, with its normal cut-offs, but for a tight one on pairs and looser ones on triples. The bases are jun-cc-pV(n+d)Z for H, B to F and Al to Cl, cc-pwCVnZ for the d block, and aug-cc-pwCVnZ less its highest diffuse shell for the heavier p block, with core potentials from Cu on. The d block's outer cores and the heavier p block's d shells are correlated, and other cores are frozen. On 14 small reactions of ours, the local approximation was 0.014 eV (0.6% of their mean size) from canonical CCSD(T) on average, and at most 0.04 eV (3%), and bound every complex a little too weakly.", "charges_and_bond_orders": "Charges, Wiberg's bond orders (both in intrinsic atomic orbitals) and frontier levels are ωB97M-V's in SMD. Atoms are numbered by their lines in that point's own structure, and angles are in degrees.", "free_energies": "A free energy adds to each method's energy the zero-point and thermal terms of a rigid rotor and harmonic oscillator, with Grimme's free-rotor entropy for soft modes, at 1 mol/L. Each state is the lowest arrangement that was found for it, with no symmetry number or entropy of conformers, so values are for one bond. Changes of conformer and of hydrogen bonds, the moves of protons away from an intermediate's centre or within the reactants' and products' complexes, and a metal's uptake of water are all taken to be fast.", "barriers_and_rates": "The barrier is the largest rise in free energy along the path, from the separate reactants, their complex, or any intermediate that is reached before that rise's top. B3LYP-D4, with estimated thermal terms, judges which minima off the path are so reached. But where such a minimum seemed deep enough to raise the barrier, and its way in lay within about 30 kJ/mol of that top, ωB97M-V at 25 °C settles it for all methods. Every method's barrier is along the path that is lowest by ωB97M-V, which needn't be its own lowest. Rates are Eyring's, with no tunnelling or recrossing. The continuum is that of pure water at 25 °C at every temperature, which is a rough stand-in for a hot or concentrated bath, and its own entropy is counted in the energy. Bringing molecules together costs a gas's entropy here, so a barrier from the separate reactants probably grows too fast with temperature, by roughly 15 kJ/mol in 100 K, and these rates give no reliable activation energy."}, "known_errors": "These calculations missed their check against measurements, in every method. On 31 measured rates of molecules in water, ωB97M-V's barriers are 13 kJ/mol (17%) off on average, which is over a hundredfold in rate. It orders 49 of 53 clearly different pairs of molecules' rates rightly, but its differences are about as far off as the measured ones are large. Against 19 etch rates of Si, Ge and their compounds, each taken as one site's barrier, it's 27 kJ/mol (30%) off, and orders only 16 of 21 clear pairs rightly, so it doesn't predict selectivities. Its 22 activation energies are 30 kJ/mol (51%) too low on average. No molecule tested an oxidation, fluoride's attack on Si, or any bond of Si or Ge but Si–O, and nothing tested HfO₂, ZrO₂, a low-k film or any III–V compound but AlN. For Si–O bonds, ωB97M-V's barriers are 13 kJ/mol (19%) too high on average for four methylsiloxanes with H₃O⁺ and OH⁻, but 30 (30%) too low against six etch rates of silica. In our own tests, three new searches in place of the one, with an earlier and less thorough way of following them up, moved 102 barriers by 4 kJ/mol (6%) on average, 13 of them by over 10, and by at most 26. Converging and vibrating the structures again in a triple-zeta basis on every atom moved 21 smaller cases' barriers by 1.2 kJ/mol (1.4%) on average, and by at most 4. The forces leave out the grid's response. Adding it, on a finer grid, moved 34 structures' free energies by 0.3 kJ/mol on average (0.4% of a typical barrier), and by at most 3.", "separate_reactants": {"about": "The zero of every level is the cluster alone at 1 mol/L, and the etchant together with its waters at 1 mol/L, each in the continuum. That leaves out the coming together of Cl⁻ and H₃O⁺ from a dilute bath, whose free energy is +22 kJ/mol by ωB97M-V at 1 mol/L, from three waters round each.", "cluster": {"centre": "Si2", "centre's_charge": 1.96, "centre's_neighbours": [{"atoms": "Si2–O7", "group": "O(Si), which leaves", "length_ang": 1.622, "bond_order": 0.72, "charge": -1.02, "hydrogen_bonds_accepted": 0}, {"atoms": "Si2–O1", "group": "OH", "length_ang": 1.63, "bond_order": 0.76, "charge": -0.91, "hydrogen_bonds_accepted": 0, "angle_from_the_leaving_atom": 111}, {"atoms": "Si2–O3", "group": "O(Si)", "length_ang": 1.622, "bond_order": 0.72, "charge": -1.02, "hydrogen_bonds_accepted": 0, "angle_from_the_leaving_atom": 109}, {"atoms": "Si2–O5", "group": "O(Si)", "length_ang": 1.616, "bond_order": 0.73, "charge": -1.02, "hydrogen_bonds_accepted": 0, "angle_from_the_leaving_atom": 110}], "highest_filled_eV": -11.045, "lowest_empty_eV": 0.694}, "etchant_with_its_waters": {"molecules": "Cl⁻ + H₃O⁺ + 2 H₂O", "highest_filled_eV": -9.665}}, "mechanism": "direct: no adduct of the new group was found to lie on the path", "lowest_path_found": [{"point": "the reactants' complex", "molecules": "Si₄H₁₀O₄ + Cl⁻ + H₃O⁺ + 2 H₂O", "free_energy_at_25_C_kJ_per_mol": {"ωB97M-V": 21.8, "PBE0-D3(BJ)": 19.3, "r²SCAN-D4": 19.8, "LC-ωPBE-D3(BJ)": 22.2, "ωB97M-V in C-PCM": 23.5}, "energy_without_thermal_terms_by_ωB97M-V_kJ_per_mol": -42.0, "centre": "Si2", "centre's_charge": 1.94, "centre's_neighbours": [{"atoms": "Si2–O7", "group": "O(Si), which leaves", "length_ang": 1.616, "bond_order": 0.74, "charge": -1.01, "hydrogen_bonds_accepted": 0}, {"atoms": "Si2–O1", "group": "OH", "length_ang": 1.631, "bond_order": 0.76, "charge": -0.9, "hydrogen_bonds_accepted": 1, "angle_from_the_leaving_atom": 108}, {"atoms": "Si2–O3", "group": "O(Si)", "length_ang": 1.642, "bond_order": 0.69, "charge": -1.01, "hydrogen_bonds_accepted": 1, "angle_from_the_leaving_atom": 108}, {"atoms": "Si2–O5", "group": "O(Si)", "length_ang": 1.607, "bond_order": 0.75, "charge": -1.01, "hydrogen_bonds_accepted": 0, "angle_from_the_leaving_atom": 111}]}, {"point": "saddle 1", "what": "Between the two ends of its descents, Si2–Cl9 forms, Si2–O7 breaks, H23 moves from O10 to O7 and H25 moves from O12 to O10.", "unstable_mode_per_cm": "151i", "that_mode_mostly_changes": ["Si2–O7"], "free_energy_at_25_C_kJ_per_mol": {"ωB97M-V": 87.1, "PBE0-D3(BJ)": 95.5, "r²SCAN-D4": 96.5, "LC-ωPBE-D3(BJ)": 89.5, "ωB97M-V in C-PCM": 87.2}, "energy_without_thermal_terms_by_ωB97M-V_kJ_per_mol": 31.0, "centre": "Si2", "centre's_charge": 1.76, "centre's_neighbours": [{"atoms": "Si2–O7", "group": "OH(Si), which leaves", "length_ang": 2.31, "bond_order": 0.19, "charge": -0.87, "hydrogen_bonds_accepted": 0}, {"atoms": "Si2–O1", "group": "OH", "length_ang": 1.628, "bond_order": 0.77, "charge": -0.89, "hydrogen_bonds_accepted": 1, "angle_from_the_leaving_atom": 81}, {"atoms": "Si2–O3", "group": "O(Si)", "length_ang": 1.618, "bond_order": 0.73, "charge": -1.01, "hydrogen_bonds_accepted": 0, "angle_from_the_leaving_atom": 81}, {"atoms": "Si2–O5", "group": "O(Si)", "length_ang": 1.621, "bond_order": 0.72, "charge": -1.0, "hydrogen_bonds_accepted": 0, "angle_from_the_leaving_atom": 79}, {"atoms": "Si2–Cl9", "group": "Cl", "length_ang": 2.176, "bond_order": 0.69, "charge": -0.45, "hydrogen_bonds_accepted": 0, "angle_from_the_leaving_atom": 178}], "other_imaginary_modes_counted_as_real_per_cm": ["44i"]}, {"point": "the products' complex", "molecules": "Si₃H₇O₃Cl + SiH₄O + 3 H₂O", "free_energy_at_25_C_kJ_per_mol": {"ωB97M-V": 61.8, "PBE0-D3(BJ)": 59.8, "r²SCAN-D4": 65.9, "LC-ωPBE-D3(BJ)": 58.0, "ωB97M-V in C-PCM": 62.2}, "energy_without_thermal_terms_by_ωB97M-V_kJ_per_mol": 6.3, "centre": "Si2", "centre's_charge": 1.78, "centre's_neighbours": [{"atoms": "Si2–O7", "group": "OH(Si), which leaves", "length_ang": 3.97, "bond_order": 0, "charge": -0.91, "hydrogen_bonds_accepted": 1}, {"atoms": "Si2–O1", "group": "OH", "length_ang": 1.615, "bond_order": 0.79, "charge": -0.91, "hydrogen_bonds_accepted": 1}, {"atoms": "Si2–O3", "group": "O(Si)", "length_ang": 1.612, "bond_order": 0.74, "charge": -1.01, "hydrogen_bonds_accepted": 0}, {"atoms": "Si2–O5", "group": "O(Si)", "length_ang": 1.608, "bond_order": 0.75, "charge": -1.01, "hydrogen_bonds_accepted": 0}, {"atoms": "Si2–Cl9", "group": "Cl", "length_ang": 2.078, "bond_order": 0.83, "charge": -0.38, "hydrogen_bonds_accepted": 0}]}], "barrier": {"at_25_C_kJ_per_mol": {"ωB97M-V": 87.1, "PBE0-D3(BJ)": 95.5, "r²SCAN-D4": 96.5, "LC-ωPBE-D3(BJ)": 89.5, "ωB97M-V in C-PCM": 87.2}, "range_over_the_methods_kJ_per_mol": 9.4, "that_range_as_percent_of_ωB97M-V's_barrier": 11, "by_ωB97M-V_it_runs": "from the separate reactants to saddle 1", "its_parts_by_ωB97M-V_kJ_per_mol": {"energy_in_a_vacuum": -40.2, "the_continuum": 71.2, "zero_point_energy": 4.6, "thermal_enthalpy": 4.2, "minus_T_times_entropy": 47.3}, "the_same_rise_by_the_structures'_B3LYP-D4_kJ_per_mol": 99.0}, "rates": [{"celsius": 25, "barrier_by_ωB97M-V_kJ_per_mol": 87.1, "log10_of_the_rate_per_second_with_1_mol_per_L_of_etchant_with_its_parts_together": {"ωB97M-V": -2.5, "PBE0-D3(BJ)": -3.9, "r²SCAN-D4": -4.1, "LC-ωPBE-D3(BJ)": -2.9, "ωB97M-V in C-PCM": -2.5}}, {"celsius": 80, "barrier_by_ωB97M-V_kJ_per_mol": 96.2, "log10_of_the_rate_per_second_with_1_mol_per_L_of_etchant_with_its_parts_together": {"ωB97M-V": -1.4, "PBE0-D3(BJ)": -2.6, "r²SCAN-D4": -2.7, "LC-ωPBE-D3(BJ)": -1.7, "ωB97M-V in C-PCM": -1.4}}], "another_path": {"mechanism": "associative: the centre takes a new group, and the bond breaks afterwards", "points": ["the reactants' complex", {"point": "saddle 2", "what": "Between the two ends of its descents, Si2–Cl9 forms, H26 moves from O12 to O7 and H29 moves from O10 to O12.", "unstable_mode_per_cm": "275i", "that_mode_mostly_changes": ["O12–H26", "O7–H26"], "free_energy_at_25_C_kJ_per_mol": {"ωB97M-V": 82.8, "PBE0-D3(BJ)": 84.4, "r²SCAN-D4": 85.9, "LC-ωPBE-D3(BJ)": 80.2, "ωB97M-V in C-PCM": 82.0}, "energy_without_thermal_terms_by_ωB97M-V_kJ_per_mol": 22.8, "note": "By ωB97M-V, with the thermal terms, it lies under a neighbouring minimum, and so is no barrier from that side.", "centre": "Si2", "centre's_charge": 1.79, "centre's_neighbours": [{"atoms": "Si2–O7", "group": "OH(Si), which leaves", "length_ang": 1.83, "bond_order": 0.44, "charge": -0.88, "hydrogen_bonds_accepted": 0}, {"atoms": "Si2–O1", "group": "OH", "length_ang": 1.658, "bond_order": 0.72, "charge": -0.86, "hydrogen_bonds_accepted": 1, "angle_from_the_leaving_atom": 89}, {"atoms": "Si2–O3", "group": "O(Si)", "length_ang": 1.633, "bond_order": 0.71, "charge": -1.01, "hydrogen_bonds_accepted": 0, "angle_from_the_leaving_atom": 93}, {"atoms": "Si2–O5", "group": "O(Si)", "length_ang": 1.638, "bond_order": 0.69, "charge": -1.0, "hydrogen_bonds_accepted": 0, "angle_from_the_leaving_atom": 88}, {"atoms": "Si2–Cl9", "group": "Cl", "length_ang": 2.365, "bond_order": 0.52, "charge": -0.56, "hydrogen_bonds_accepted": 0, "angle_from_the_leaving_atom": 176}], "other_changing_bonds": [{"atoms": "O7–H26", "length_ang": 1.138, "bond_order": 0.48}, {"atoms": "O10–H29", "length_ang": 1.612, "bond_order": 0.15}, {"atoms": "O12–H26", "length_ang": 1.29, "bond_order": 0.35}]}, {"point": "intermediate 1", "what": "an adduct", "molecules": "Si₄H₁₁O₄Cl + 3 H₂O", "free_energy_at_25_C_kJ_per_mol": {"ωB97M-V": 83.3, "PBE0-D3(BJ)": 86.8, "r²SCAN-D4": 88.8, "LC-ωPBE-D3(BJ)": 81.7, "ωB97M-V in C-PCM": 80.6}, "energy_without_thermal_terms_by_ωB97M-V_kJ_per_mol": 22.3, "centre": "Si2", "centre's_charge": 1.78, "centre's_neighbours": [{"atoms": "Si2–O7", "group": "OH(Si), which leaves", "length_ang": 1.86, "bond_order": 0.41, "charge": -0.86, "hydrogen_bonds_accepted": 0}, {"atoms": "Si2–O1", "group": "OH", "length_ang": 1.658, "bond_order": 0.72, "charge": -0.86, "hydrogen_bonds_accepted": 1, "angle_from_the_leaving_atom": 88}, {"atoms": "Si2–O3", "group": "O(Si)", "length_ang": 1.633, "bond_order": 0.71, "charge": -1.01, "hydrogen_bonds_accepted": 0, "angle_from_the_leaving_atom": 92}, {"atoms": "Si2–O5", "group": "O(Si)", "length_ang": 1.638, "bond_order": 0.69, "charge": -1.01, "hydrogen_bonds_accepted": 0, "angle_from_the_leaving_atom": 87}, {"atoms": "Si2–Cl9", "group": "Cl", "length_ang": 2.323, "bond_order": 0.56, "charge": -0.54, "hydrogen_bonds_accepted": 0, "angle_from_the_leaving_atom": 176}]}, {"point": "saddle 3", "what": "Between the two ends of its descents, Si2–O7 breaks.", "unstable_mode_per_cm": "103i", "that_mode_mostly_changes": ["Si2–O7"], "free_energy_at_25_C_kJ_per_mol": {"ωB97M-V": 88.8, "PBE0-D3(BJ)": 97.3, "r²SCAN-D4": 99.5, "LC-ωPBE-D3(BJ)": 90.8, "ωB97M-V in C-PCM": 88.5}, "energy_without_thermal_terms_by_ωB97M-V_kJ_per_mol": 25.7, "centre": "Si2", "centre's_charge": 1.75, "centre's_neighbours": [{"atoms": "Si2–O7", "group": "OH(Si), which leaves", "length_ang": 2.191, "bond_order": 0.23, "charge": -0.85, "hydrogen_bonds_accepted": 0}, {"atoms": "Si2–O1", "group": "OH", "length_ang": 1.618, "bond_order": 0.82, "charge": -0.91, "hydrogen_bonds_accepted": 0, "angle_from_the_leaving_atom": 86}, {"atoms": "Si2–O3", "group": "O(Si)", "length_ang": 1.632, "bond_order": 0.7, "charge": -1.0, "hydrogen_bonds_accepted": 0, "angle_from_the_leaving_atom": 80}, {"atoms": "Si2–O5", "group": "O(Si)", "length_ang": 1.642, "bond_order": 0.68, "charge": -1.0, "hydrogen_bonds_accepted": 1, "angle_from_the_leaving_atom": 84}, {"atoms": "Si2–Cl9", "group": "Cl", "length_ang": 2.182, "bond_order": 0.69, "charge": -0.46, "hydrogen_bonds_accepted": 0, "angle_from_the_leaving_atom": 177}]}, "the products' complex"], "barrier_at_25_C_kJ_per_mol": {"ωB97M-V": 88.8, "PBE0-D3(BJ)": 97.3, "r²SCAN-D4": 99.5, "LC-ωPBE-D3(BJ)": 90.8, "ωB97M-V in C-PCM": 88.5}}, "net_reaction": {"about": "That bond's reaction with the neutral reagent, between separate molecules in the continuum with no explicit water, each at 1 mol/L but for water, which is pure. Against eight measured equilibria, ωB97M-V's net reactions are 28 kJ/mol (109%) too favourable for the four in which HF replaces a borate's OH, and 6 (47%) off on average for the rest.", "smiles": "Cl + O[Si](O[SiH3])(O[SiH3])O[SiH3] >> O[SiH3] + O[Si](Cl)(O[SiH3])O[SiH3]", "free_energy_at_25_C_kJ_per_mol": {"ωB97M-V": 17.0, "PBE0-D3(BJ)": 13.2, "r²SCAN-D4": 16.4, "LC-ωPBE-D3(BJ)": 17.9, "CCSD(T)": 18.9, "ωB97M-V in C-PCM": 23.0}, "energy_without_thermal_terms_by_ωB97M-V_kJ_per_mol": 18.0}, "other_saddles_or_held_points": {"about": "These are the structures' own B3LYP-D4 energies, with no thermal terms, above the reactants' complex. None is on the paths above.", "list": [{"between": ["the reactants' complex", "an adduct"], "is_a_saddle": true, "energy_kJ_per_mol": 84.6, "changing_bonds_ang": ["Si–Cl 2.56", "O–H 1.11", "O–H 1.33"]}]}, "starts_in_the_search": 9518, "series": ["Si–OSiH₃, with OH or OSiH₃ on the centre, in which what changes is the number of OSiH₃ groups on the centre", "Si(OSiH₃)₂R–OSiH₃, in which what changes is the group R on the centre", "Si(OH)–OSiH₃, with OSiH₃ or NHSiH₃ on the centre, in which what changes is the number of NHSiH₃ groups on the centre", "M(OSiH₃)₂(OH)–OSiH₃, in which what changes is the element M", "Si(OSiH₃)₂(OH)–OSiH₃ with each etchant"], "structures_ang": {"the separate cluster": ["O -2.136 1.673 -0.412", "Si -0.853 0.694 -0.181", "O -0.679 -0.334 -1.424", "Si -0.400 -1.881 -1.924", "O -1.164 -0.119 1.180", "Si -0.639 -0.753 2.608", "O 0.509 1.562 -0.025", "Si 2.131 1.660 -0.311", "H -2.162 2.243 -1.194", "H -0.120 -2.741 -0.749", "H 0.766 -1.879 -2.837", "H -1.598 -2.378 -2.639", "H -0.802 -2.225 2.562", "H 0.788 -0.408 2.813", "H -1.459 -0.191 3.706", "H 2.403 2.894 -1.083", "H 2.575 0.473 -1.080", "H 2.839 1.712 0.989"], "the reactants' complex": ["O -0.793 1.369 0.691", "Si -0.946 -0.170 0.174", "O -0.006 -0.390 -1.156", "Si -0.205 -0.364 -2.810", "O -0.500 -1.223 1.302", "Si 0.388 -1.970 2.469", "O -2.483 -0.404 -0.268", "Si -3.822 -1.363 -0.355", "Cl 1.197 1.706 2.960", "O 2.758 -0.511 -0.492", "O 2.696 1.884 0.390", "O 0.812 2.889 -1.016", "H -0.202 1.523 1.480", "H 1.148 -0.286 -3.401", "H -1.013 0.815 -3.197", "H -0.886 -1.605 -3.242", "H 0.099 -3.422 2.382", "H -0.011 -1.468 3.802", "H 1.832 -1.741 2.235", "H -3.805 -2.107 -1.636", "H -5.016 -0.490 -0.294", "H -3.827 -2.316 0.780", "H 2.261 1.837 1.306", "H 1.814 -0.646 -0.719", "H 2.951 -1.154 0.209", "H 2.001 2.348 -0.217", "H 2.772 0.909 0.053", "H 0.077 2.496 -0.491", "H 0.708 3.850 -0.939"], "saddle 1": ["O 0.176 1.466 0.251", "Si 0.675 0.064 -0.408", "O 0.572 -1.253 0.525", "Si 1.235 -2.027 1.822", "O 0.498 -0.164 -2.004", "Si 1.341 -0.384 -3.410", "O -1.606 -0.277 -0.538", "Si -2.323 -0.882 -1.911", "Cl 2.829 0.367 -0.351", "O -2.562 -0.782 1.865", "O 1.829 3.515 0.623", "O -0.903 1.150 2.820", "H 0.840 2.200 0.383", "H 1.754 -1.041 2.798", "H 0.166 -2.839 2.444", "H 2.335 -2.908 1.366", "H 0.340 -0.677 -4.459", "H 2.277 -1.523 -3.269", "H 2.088 0.847 -3.752", "H -3.739 -1.185 -1.584", "H -1.664 -2.127 -2.372", "H -2.269 0.140 -2.979", "H -2.000 -0.517 0.355", "H -2.278 -1.646 2.200", "H -2.002 -0.118 2.342", "H 2.741 3.248 0.825", "H 1.552 4.040 1.391", "H -1.365 1.956 3.096", "H -0.535 1.356 1.932"], "the products' complex": ["O -0.380 1.162 -1.761", "Si 0.596 -0.121 -1.660", "O 0.005 -1.253 -0.676", "Si -0.349 -2.824 -0.301", "O 2.039 0.396 -1.175", "Si 3.587 0.108 -0.674", "O -0.680 0.926 1.951", "Si 0.512 -0.025 2.593", "Cl 0.817 -0.985 -3.537", "O -0.122 2.954 0.338", "O -3.031 -0.030 0.929", "O -2.939 0.768 -1.646", "H -1.384 1.010 -1.771", "H -0.588 -3.582 -1.551", "H 0.792 -3.413 0.436", "H -1.562 -2.832 0.543", "H 3.648 -1.187 0.041", "H 3.986 1.213 0.224", "H 4.471 0.071 -1.862", "H 1.767 0.111 1.818", "H 0.039 -1.428 2.559", "H 0.780 0.355 4.004", "H -3.746 0.370 1.448", "H -0.148 2.434 -0.497", "H 0.788 3.283 0.406", "H -0.430 1.725 1.401", "H -2.196 0.314 1.331", "H -3.045 0.451 -0.708", "H -3.228 0.029 -2.204"], "saddle 2": ["O 1.073 -1.229 0.921", "Si -0.346 -1.273 0.064", "O -1.762 -1.305 0.878", "Si -3.164 -0.447 1.009", "O -0.370 -1.301 -1.573", "Si -0.463 -2.288 -2.893", "O -0.310 0.555 -0.018", "Si -0.212 1.467 -1.437", "Cl -0.242 -3.635 0.131", "O 2.377 2.645 1.818", "O 3.164 0.501 0.357", "O -0.086 1.801 2.054", "H 1.409 -2.101 1.179", "H -4.214 -1.376 1.482", "H -3.547 0.115 -0.309", "H -3.000 0.655 1.986", "H -1.678 -3.131 -2.842", "H -0.544 -1.382 -4.064", "H 0.746 -3.132 -3.012", "H -1.422 1.273 -2.260", "H 1.015 1.134 -2.187", "H -0.145 2.864 -0.954", "H 2.420 -0.125 0.509", "H 2.747 1.895 1.281", "H 2.915 2.678 2.624", "H -0.213 1.116 0.968", "H 3.163 0.668 -0.598", "H -0.177 1.213 2.821", "H 0.865 2.144 2.064"], "intermediate 1": ["O 1.166 -1.240 0.942", "Si -0.275 -1.379 0.135", "O -1.665 -1.392 0.993", "Si -3.096 -0.580 1.105", "O -0.352 -1.416 -1.501", "Si -0.461 -2.420 -2.808", "O -0.290 0.475 -0.002", "Si -0.260 1.357 -1.448", "Cl -0.118 -3.694 0.256", "O 2.340 2.778 1.775", "O 3.085 0.650 0.264", "O -0.056 1.703 2.118", "H 1.555 -2.083 1.223", "H -4.095 -1.511 1.674", "H -3.533 -0.130 -0.239", "H -2.949 0.596 1.994", "H -1.652 -3.292 -2.707", "H -0.598 -1.531 -3.986", "H 0.764 -3.238 -2.950", "H -1.500 1.119 -2.210", "H 0.941 1.023 -2.236", "H -0.200 2.766 -0.996", "H 2.435 -0.049 0.507", "H 2.319 3.563 1.206", "H 2.685 2.046 1.200", "H -0.206 1.027 0.927", "H 3.952 0.279 0.489", "H -0.750 2.372 2.227", "H 0.814 2.199 2.048"], "saddle 3": ["O -1.550 -1.354 0.288", "Si -1.078 -0.161 -0.698", "O -0.196 -0.434 -2.044", "Si -0.321 -0.608 -3.684", "O -0.977 1.352 -0.069", "Si -0.279 2.781 -0.544", "O 0.914 -0.405 0.183", "Si 2.282 -0.805 -0.688", "Cl -3.010 0.081 -1.681", "O -1.382 1.370 2.768", "O -0.035 -2.624 2.122", "O 0.884 -0.107 2.797", "H -0.929 -1.799 0.925", "H 1.046 -0.893 -4.174", "H -1.219 -1.736 -4.017", "H -0.824 0.642 -4.296", "H -0.651 3.070 -1.949", "H -0.798 3.831 0.358", "H 1.194 2.688 -0.429", "H 2.095 -2.104 -1.368", "H 2.603 0.250 -1.673", "H 3.387 -0.913 0.297", "H -2.161 0.866 3.051", "H 0.087 0.472 2.924", "H -1.428 1.379 1.791", "H 0.354 -1.852 2.588", "H -0.612 -3.053 2.773", "H 1.616 0.308 3.279", "H 0.990 -0.241 1.169"]}, "run_times": ["search by a learned potential (OrbMol-v2) plus a model of solvation (29 atoms): 745 s on 32 vCPUs (Intel Xeon).", "convergence of saddles, with the descents to their ends, by B3LYP-D4 in C-PCM water, in PySCF, 5 runs (29 atoms): 716 to 3,691 s each on 16 vCPUs (AMD EPYC).", "relaxation of the lowest candidates by B3LYP-D4 in C-PCM water, in PySCF, 3 runs (29 atoms): 532 to 900 s each on 16 vCPUs (AMD EPYC, Intel Xeon).", "vibrations by B3LYP-D4 in C-PCM water, in PySCF, 6 runs (29 atoms): 768 to 1,114 s each on 32 vCPUs (AMD EPYC, Intel Xeon).", "def2-TZVPD single points in PySCF, in four functionals in SMD water, and in ωB97M-V also in C-PCM and a vacuum, 7 runs (29 atoms): 507 to 713 s each on 8 vCPUs (AMD EPYC, Intel Xeon).", "search by a learned potential (OrbMol-v2) plus a model of solvation, 3 runs (11 to 18 atoms): 124 to 213 s each on 16 vCPUs (AMD EPYC).", "relaxation of the lowest candidates by B3LYP-D4 in C-PCM water, in PySCF, 2 runs (14 to 18 atoms): 153 to 395 s each on 8 vCPUs (AMD EPYC).", "vibrations by B3LYP-D4 in C-PCM water, in PySCF, 2 runs (14 to 18 atoms): 212 to 315 s each on 16 vCPUs (AMD EPYC).", "relaxation of the lowest candidates by B3LYP-D4 in C-PCM water, in PySCF, 3 runs (2 to 11 atoms): 16 to 324 s each on 4 vCPUs (AMD EPYC).", "vibrations by B3LYP-D4 in C-PCM water, in PySCF, 3 runs (2 to 11 atoms): 7 to 170 s each on 4 vCPUs (AMD EPYC).", "search by a learned potential (OrbMol-v2) plus a model of solvation, 2 runs (2 to 6 atoms): 9 to 18 s each on 4 vCPUs (AMD EPYC).", "def2-TZVPD single points in PySCF, in four functionals in SMD water, and in ωB97M-V also in C-PCM and a vacuum, 5 runs (2 to 18 atoms): 9 to 286 s each on 4 vCPUs (AMD EPYC, Intel Xeon)."]}